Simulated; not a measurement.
{"series": "P on O's site in α-Ga2O3, at each charge, as a scatterer of heat", "what_changes": "the charge", "about": "These values are gathered from the members' own records, and the series may have further members that aren't given here. A pair of members is compared in the methods that have both. The methods disagree on it if two put it in opposite orders, each by more than any stated margin, and it's otherwise too close to tell if one is within that margin. Signs are counted likewise. A percentage is null where the mean size is within the margin. Agreement between methods doesn't show that they're right.", "quantities": [{"quantity": "the thermal resistivity that 1e20 defects per cm³ add at 300 K, in m K/kW", "methods_and_checks": ["Each value is from VASP's force constants in that method, our T-matrix for one defect, and phono3py's Boltzmann equation, with our own sum over the three lowest branches. HSE06 and PBEsol take part of their force constants from r²SCAN, so the three aren't independent. Scattering by free carriers is left out, and for dopants that give them the measured added resistivity is typically four times r²SCAN's. For other impurities r²SCAN's is typically off by a factor of 1.6, either way. Both missed our pass mark of 1.5. Defects nearly always lower the conductivity, so the tally of signs says little here."], "members": [{"member": "a charge of +5", "note": "In r²SCAN the guest has moved 1.8 Å off the site of the O that it replaces, so it isn't a plain substitution, and is more like an interstitial beside a vacancy.", "r²SCAN": 47.1, "HSE06": 52.5, "PBEsol": 50.6}, {"member": "a charge of −1", "r²SCAN": 17.3, "HSE06": 18.9, "PBEsol": 16.9}], "agreement": {"all methods": {"on_each_member's_sign": {"agree": 2, "disagree": 0}, "on_each_pair's_order": {"agree": 1, "disagree": 0}}, "HSE06 against r²SCAN": {"on_each_member's_sign": {"agree": 2, "disagree": 0}, "on_each_pair's_order": {"agree": 1, "disagree": 0}, "mean_difference": 3.5, "mean_absolute_difference_as_percent_of_the_mean_size": 10.9, "mean_absolute_difference_in_changes_between_members_as_percent_of_their_mean_size": 12.8}, "PBEsol against r²SCAN": {"on_each_member's_sign": {"agree": 2, "disagree": 0}, "on_each_pair's_order": {"agree": 1, "disagree": 0}, "mean_difference": 1.55, "mean_absolute_difference_as_percent_of_the_mean_size": 6.1, "mean_absolute_difference_in_changes_between_members_as_percent_of_their_mean_size": 13.1}}}, {"quantity": "the fall in the conductivity, as a mean over directions, at 300 K with 1e20 defects per cm³, in per cent", "methods_and_checks": ["Each value is from VASP's force constants in that method, our T-matrix for one defect, and phono3py's Boltzmann equation, with our own sum over the three lowest branches. HSE06 and PBEsol take part of their force constants from r²SCAN, so the three aren't independent. Scattering by free carriers is left out, and for dopants that give them the measured added resistivity is typically four times r²SCAN's. For other impurities r²SCAN's is typically off by a factor of 1.6, either way. Both missed our pass mark of 1.5. Defects nearly always lower the conductivity, so the tally of signs says little here."], "members": [{"member": "a charge of +5", "note": "In r²SCAN the guest has moved 1.8 Å off the site of the O that it replaces, so it isn't a plain substitution, and is more like an interstitial beside a vacancy.", "r²SCAN": 43.3, "HSE06": 43.3, "PBEsol": 43.3}, {"member": "a charge of −1", "r²SCAN": 21.8, "HSE06": 21.6, "PBEsol": 20.3}], "agreement": {"margin": 1.0, "all methods": {"on_each_member's_sign": {"agree": 2, "disagree": 0}, "on_each_pair's_order": {"agree": 1, "disagree": 0}}, "HSE06 against r²SCAN": {"on_each_member's_sign": {"agree": 2, "disagree": 0}, "on_each_pair's_order": {"agree": 1, "disagree": 0}, "mean_difference": -0.1, "mean_absolute_difference_as_percent_of_the_mean_size": 0.3, "mean_absolute_difference_in_changes_between_members_as_percent_of_their_mean_size": 0.9}, "PBEsol against r²SCAN": {"on_each_member's_sign": {"agree": 2, "disagree": 0}, "on_each_pair's_order": {"agree": 1, "disagree": 0}, "mean_difference": -0.75, "mean_absolute_difference_as_percent_of_the_mean_size": 2.3, "mean_absolute_difference_in_changes_between_members_as_percent_of_their_mean_size": 7.0}}}, {"quantity": "the guest's mean stiffness against being moved alone, as a change in per cent from that of the atom that it replaces", "methods_and_checks": ["Each value is from VASP's force constants in that method, our T-matrix for one defect, and phono3py's Boltzmann equation, with our own sum over the three lowest branches. HSE06 and PBEsol take part of their force constants from r²SCAN, so the three aren't independent. Scattering by free carriers is left out, and for dopants that give them the measured added resistivity is typically four times r²SCAN's. For other impurities r²SCAN's is typically off by a factor of 1.6, either way. Both missed our pass mark of 1.5."], "members": [{"member": "a charge of +5", "note": "In r²SCAN the guest has moved 1.8 Å off the site of the O that it replaces, so it isn't a plain substitution, and is more like an interstitial beside a vacancy.", "r²SCAN": 117.0, "HSE06": 131.0, "PBEsol": 118.0}, {"member": "a charge of −1", "r²SCAN": 61.0, "HSE06": 62.0, "PBEsol": 61.0}], "agreement": {"margin": 2.0, "all methods": {"on_each_member's_sign": {"agree": 2, "disagree": 0}, "on_each_pair's_order": {"agree": 1, "disagree": 0}}, "HSE06 against r²SCAN": {"on_each_member's_sign": {"agree": 2, "disagree": 0}, "on_each_pair's_order": {"agree": 1, "disagree": 0}, "mean_difference": 7.5, "mean_absolute_difference_as_percent_of_the_mean_size": 8.4, "mean_absolute_difference_in_changes_between_members_as_percent_of_their_mean_size": 23.2}, "PBEsol against r²SCAN": {"on_each_member's_sign": {"agree": 2, "disagree": 0}, "on_each_pair's_order": {"agree": 1, "disagree": 0}, "mean_difference": 0.5, "mean_absolute_difference_as_percent_of_the_mean_size": 0.6, "mean_absolute_difference_in_changes_between_members_as_percent_of_their_mean_size": 1.8}}}]}